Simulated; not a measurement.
{"formula": "Ti3AlC2", "space_group": "P6_3/mmc", "property": "the optical frequencies, with the atoms that move in each", "method": {"name": "lattice dynamics at Γ, starting from the crystal as relaxed in vdW-DF3-opt2", "program": "VASP 6.6.1", "run_in": "vdW-DF3-opt2", "as_run": ["VASP calculated the vibrations at Γ from displacements in vdW-DF3-opt2, for the relaxed crystal."], "in_general": "The harmonic frequencies at the zone centre of the primitive cell are calculated in the ground state's own method and magnetic order, for a metal or an insulator. They leave out the longitudinal shift, anharmonicity and the rest of the zone, so they can't show that a crystal is stable. Against 15 or more crystals' measurements, r²SCAN's and HSE06's highest frequency was typically 2 or 3% off, more if soft. Our DFT code gives the force constants, or VASP the forces on displaced atoms, from which our own scripts take them. The scripts impose the crystal's symmetry and the acoustic sum rule, and find the modes."}, "notes": ["VASP calculated the vibrations at Γ from displacements in vdW-DF3-opt2, for the relaxed crystal."], "values": {"lowest_optical_vibration_at_Γ_in_cm⁻¹": 75, "highest_vibration_at_Γ_without_the_longitudinal_shift_in_cm⁻¹": 665}, "structure": {"cell": {"a": 3.064, "c": 18.545}, "sites": [["Ti", "2a", 0, 0, 0], ["Ti", "4f", "1/3", "2/3", 0.1271], ["Al", "2b", 0, 0, 0.25], ["C", "4f", "1/3", "2/3", 0.5693]], "relaxed_in": "vdW-DF3-opt2", "starting_structure": "a calculated one from the Materials Project"}, "notes_on_the_results": {"notes": ["Optical vibrations at Γ in cm⁻¹, each with the element that has the largest share of its kinetic energy: 75 (×2, 86% Ti), 116 (87% Ti), 127 (×2, 66% Al), 166 (×2, 85% Al), 184 (×2, 92% Ti), 198 (50% Ti), 200 (×2, 60% Ti), 273 (93% Ti), 283 (×2, 100% Ti), 284 (×2, 98% Ti), 287 (77% Al), 340 (54% Al), 397 (97% Ti), 411 (87% Ti), 549 (84% C), 559 (84% C), 630 (×2, 92% C), 631 (×2, 92% C), 632 (×2, 85% C), 632 (×2, 86% C), 661 (93% C), 665 (93% C).", "Each element's frequency in cm⁻¹, if one of its atoms moved in every primitive cell, all in step, with the other atoms held, as a root mean square over sites and directions: Ti 284, Al 207 and C 591. That leaves out the forces between an atom and its own copies, the nearest 3.1 Å away, so an atom that moved alone could be far faster. The root mean square of all the frequencies at Γ, with the three acoustic ones as zero, is 405 cm⁻¹."]}, "run_times": {"this_calculation": ["VASP, vdW-DF3-opt2 forces in one displaced cell for Γ phonons, 7 runs (12 atoms, 768 k-points): 3.4 to 8.6 min each on 16 vCPUs, summing to 47 min."]}}